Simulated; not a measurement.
{"material": "amorphous SiO₂/largely crystalline HfO₂ with an oxide layer of Sn, at 10.9×10¹⁴ cations/cm²", "family": "thinner and thicker dipole layers between amorphous silica and largely crystalline hafnia", "design": {"dopant": "Sn", "codopant": null, "share": 50, "cations": 12}, "added_cations_1e14_per_cm2": {"Sn": 10.88}, "method": "Learned potentials made this structure. NEP89 quenched the two films, and PET-MAD relaxed them, and then, with every mass set to 25 u, melted the middle of the stack at 5000 K, held it at 3200 K for 4.5 ps, cooled it to 1400 K in 9 ps and then to 100 K, and relaxed it. r²SCAN at 500 eV (PAW, Γ point, dipole correction) then relaxed it for up to 12 steps, towards 0.12 eV/Å. Atoms tagged 0 stayed where the potentials put them, and those tagged 2 moved as one body. The undoped stacks' and crystalline oxides' values were calculated beforehand in the DFT code, with the same PAW files. A threshold shift is the vacuum step of a blank, which is the same stack with a layer of HfO₂, less this stack's. The blank's layer has as many cations as this one. What HSE06 adds to the blank is taken from a blank with eight. No cell was tested for whether bonds still join the silica to the hafnia.", "check_against_measurements": "At this dose the method failed its check. With La, Al and Y, mean shifts from the blank were 0.37 V off, where predicting no shift gives 0.29, though the three came out in the measured order. From the stack with no layer, which wasn't the check's zero, they were 0.20 V off. The measured values were interpolated or scaled from other doses, and the other elements and quantities are unchecked at this one. No measured shift was compared for Sn.", "limits": "There is no silicon channel, gate metal or fixed charge, and the layer was put at the interface by hand. The potentials have no explicit long-range electrostatics. PET-MAD's energies favour large dipoles more than r²SCAN's do, so it probably exaggerates differences between layers. The slab's free faces can set its gap. The melt's height is fixed by an assumed volume for each oxide, which the added thickness mostly repeats.", "note": "This is one small glass. Its step scatters from glass to glass by 0.6 to 1.2 V, depending on the layer, so only the mean of many is a prediction. A state's shares are as the DFT code divides it among the atoms, and another division would give other shares.", "zero_of_the_shifts": "The blank only adds HfO₂ to HfO₂, which should shift nothing, yet its vacuum step lies 0.41 ± 0.05 V from that of the stack with no layer, for an unknown cause. So the zero of these shifts is unsure by about that much, and those from the blank were mostly more negative than the measured ones.", "threshold_shift_of_all_cells_V": {"mean": 0.073, "standard_error": 0.07, "cells": 122, "mean_from_the_stack_with_no_layer": 0.473}, "r2SCAN": {"vacuum_step_hafnia_less_silica_eV": -1.509, "slab_gap_eV": 2.688, "highest_filled_state_shares": {"Si": 0.0, "O": 0.96, "Hf": 0.01, "Sn": 0.02}, "lowest_empty_state_shares": {"Si": 0.02, "O": 0.59, "Hf": 0.03, "Sn": 0.35}, "threshold_shift_V": -0.211, "largest_force_left_eV_per_angstrom": 0.092, "dopants": {"Sn": {"effective_coordination_number": 5.0, "oxygen_bond_angstrom": 2.023, "share_of_its_oxygens_on_Si": 0.32, "share_of_its_oxygens_on_Hf": 0.49}}, "Si_O_Si_bridges": 41, "oxygens_on_one_Si": 14, "O_O_bonds": 0}, "structure_from_the_learned_potentials": {"cell_angstrom": [10.5, 10.5, 31.0], "elements": "Si O O Si Si O O O O Si O O O Si O Si O Si O O O O Si O Si Si Si Si O O Si O O O Si Si Si Si O O O O Si O O O Si O O O O O O O O Si O O O O O O O O O Si O Si O Si O Si O O O Hf O O Hf O Hf Hf Hf O O Hf Hf O Hf O O O Hf O Hf O O O O O Hf Hf O O Hf O Hf O O O O O O Hf Hf O O Hf O O O O O Hf O Hf O O O Hf O Hf O O O Hf Hf O O Hf O O O O O Sn O O O Sn Sn O O O Sn O O Sn O Sn O O O O O Sn O O O O O Sn Sn O O Sn Sn Sn O O", "tags": "011110101110101011011100011100110011010010000101001111111101111000100001212211212121211222211211112122212211112111122122121122222212211212112121111111111111111111111111111111111111", "positions_angstrom": [[6.169, 8.598, 8.605], [0.982, 10.322, 11.73], [10.08, 3.159, 9.914], [0.284, 8.896, 11.476], [7.497, 6.55, 12.225], [3.147, 6.063, 6.846], [3.418, 7.092, 14.478], [7.966, 6.501, 6.102], [5.41, 8.065, 9.951], [8.228, 9.225, 13.087], [10.038, 3.865, 12.507], [3.481, 0.656, 8.265], [4.621, 8.312, 12.459], [1.668, 5.991, 7.536], [10.394, 10.44, 16.362], [1.436, 3.488, 6.236], [3.266, 0.955, 11.796], [2.147, 0.285, 12.764], [7.749, 8.847, 8.796], [6.877, 3.121, 11.707], [5.4, 1.057, 10.254], [2.69, 9.537, 13.621], [9.06, 3.06, 6.582], [9.16, 4.525, 7.227], [2.323, 1.757, 8.453], [0.404, 3.783, 11.181], [3.133, 2.465, 11.209], [1.967, 6.491, 10.612], [2.502, 4.258, 5.223], [5.231, 5.897, 5.446], [8.802, 7.836, 9.55], [5.997, 6.183, 11.738], [0.892, 1.212, 8.975], [1.892, 6.64, 9.016], [4.869, 7.252, 11.262], [5.644, 3.125, 12.795], [6.396, 6.218, 6.59], [3.921, 8.519, 13.914], [6.425, 4.864, 7.527], [9.197, 1.808, 7.616], [8.218, 10.03, 14.52], [5.918, 7.503, 7.445], [6.14, 3.351, 6.95], [2.119, 2.193, 6.901], [5.834, 2.175, 8.019], [1.652, 2.889, 11.642], [3.899, 4.96, 5.873], [7.403, 7.848, 13.211], [10.445, 3.09, 5.642], [4.702, 3.563, 6.201], [8.111, 5.36, 13.098], [5.471, 10.291, 18.29], [1.014, 5.238, 10.89], [1.822, 9.146, 18.408], [3.54, 6.371, 10.966], [9.065, 4.2, 13.733], [4.254, 3.344, 11.982], [8.793, 0.911, 9.985], [7.493, 2.953, 6.067], [1.41, 7.739, 11.472], [8.284, 7.002, 10.856], [10.029, 8.77, 10.044], [2.072, 4.448, 15.341], [9.209, 6.753, 8.433], [0.376, 6.528, 6.615], [5.028, 0.92, 8.684], [9.728, 8.759, 12.699], [9.854, 1.72, 9.098], [5.696, 10.062, 8.184], [9.309, 6.097, 6.985], [1.32, 4.409, 7.596], [5.975, 4.282, 15.666], [7.26, 10.126, 23.959], [2.171, 4.208, 18.195], [2.006, 2.391, 25.724], [5.51, 3.762, 24.249], [5.44, 2.91, 18.62], [1.995, 0.996, 21.793], [3.762, 6.346, 25.352], [9.442, 7.643, 17.184], [2.01, 3.761, 24.251], [8.891, 9.985, 20.442], [9.009, 9.012, 24.252], [8.932, 0.959, 21.893], [5.513, 5.2, 25.775], [7.256, 2.15, 21.711], [0.311, 7.372, 21.615], [7.259, 7.6, 23.767], [0.262, 6.347, 25.352], [0.257, 7.599, 23.767], [9.01, 7.642, 25.725], [8.856, 10.215, 18.43], [2.173, 10.168, 20.109], [5.512, 10.45, 25.774], [2.05, 4.755, 20.364], [5.462, 3.51, 22.039], [8.963, 6.177, 21.35], [8.872, 2.416, 18.256], [2.007, 7.64, 25.727], [7.056, 5.445, 15.958], [2.009, 9.011, 24.253], [7.262, 6.347, 25.351], [3.755, 7.599, 23.768], [0.569, 2.588, 16.534], [0.26, 1.098, 25.349], [0.26, 10.125, 23.961], [0.236, 2.11, 21.654], [7.037, 5.88, 19.279], [1.885, 8.756, 21.899], [0.258, 3.553, 20.175], [0.256, 2.349, 23.765], [7.169, 8.752, 20.212], [4.193, 7.327, 17.338], [0.371, 4.597, 16.709], [7.268, 7.382, 21.669], [9.01, 10.45, 25.775], [3.754, 2.349, 23.766], [5.466, 4.638, 20.25], [0.262, 4.876, 23.962], [2.011, 10.449, 25.776], [1.994, 3.51, 22.109], [5.507, 2.392, 25.72], [2.014, 6.201, 21.888], [3.795, 7.319, 21.59], [2.013, 5.199, 25.777], [3.76, 1.098, 25.35], [9.007, 2.392, 25.721], [3.76, 4.875, 23.962], [5.508, 7.642, 25.723], [9.01, 3.763, 24.249], [3.795, 5.887, 20.069], [7.261, 1.098, 25.348], [3.759, 10.125, 23.962], [9.037, 3.489, 22.099], [5.676, 6.151, 21.66], [5.51, 9.013, 24.251], [3.752, 2.051, 21.721], [7.256, 2.351, 23.765], [7.132, 0.876, 20.013], [9.018, 4.597, 20.084], [9.011, 5.2, 25.775], [9.01, 8.675, 22.154], [7.261, 4.878, 23.959], [0.123, 0.644, 20.091], [5.534, 0.935, 21.958], [2.148, 2.444, 15.3], [0.688, 6.211, 19.75], [10.283, 8.505, 20.007], [3.656, 3.398, 20.178], [5.178, 8.936, 16.907], [7.792, 6.392, 17.497], [5.755, 1.609, 13.459], [7.313, 3.573, 20.25], [4.598, 4.613, 16.441], [6.986, 1.716, 18.114], [7.186, 0.453, 16.52], [3.065, 2.705, 9.58], [10.466, 1.149, 17.966], [7.058, 8.198, 16.834], [8.68, 9.476, 16.564], [1.911, 1.305, 18.62], [6.562, 2.83, 16.164], [1.377, 6.435, 16.845], [3.652, 1.839, 16.37], [9.79, 4.766, 15.071], [7.182, 1.305, 11.007], [4.91, 9.278, 14.989], [3.858, 8.776, 20.216], [1.567, 1.362, 13.836], [9.364, 5.146, 18.053], [8.43, 2.747, 14.074], [7.206, 1.419, 14.786], [3.246, 6.035, 16.134], [5.705, 4.164, 14.046], [5.518, 8.673, 22.154], [5.49, 10.014, 20.393], [3.437, 2.579, 18.226], [0.635, 7.644, 18.302], [3.878, 0.811, 20.055], [7.507, 10.249, 12.1]]}, "structure_after_r2SCAN": {"cell_angstrom": [10.5, 10.5, 31.0], "elements": "Si O O Si Si O O O O Si O O O Si O Si O Si O O O O Si O Si Si Si Si O O Si O O O Si Si Si Si O O O O Si O O O Si O O O O O O O O Si O O O O O O O O O Si O Si O Si O Si O O O Hf O O Hf O Hf Hf Hf O O Hf Hf O Hf O O O Hf O Hf O O O O O Hf Hf O O Hf O Hf O O O O O O Hf Hf O O Hf O O O O O Hf O Hf O O O Hf O Hf O O O Hf Hf O O Hf O O O O O Sn O O O Sn Sn O O O Sn O O Sn O Sn O O O O O Sn O O O O O Sn Sn O O Sn Sn Sn O O", "tags": "011110101110101011011100011100110011010010000101001111111101111000100001212211212121211222211211112122212211112111122122121122222212211212112121111111111111111111111111111111111111", "positions_angstrom": [[6.169, 8.598, 8.605], [0.884, 10.375, 11.625], [10.057, 3.168, 9.906], [0.221, 8.922, 11.458], [7.428, 6.504, 12.162], [3.147, 6.063, 6.846], [3.179, 7.108, 14.337], [7.966, 6.501, 6.102], [5.369, 8.057, 9.924], [8.123, 9.178, 13.018], [10.019, 3.796, 12.532], [3.481, 0.656, 8.265], [4.538, 8.314, 12.402], [1.668, 5.991, 7.536], [10.05, 10.462, 16.231], [1.436, 3.488, 6.236], [3.177, 1.018, 11.742], [2.032, 0.338, 12.668], [7.749, 8.847, 8.796], [6.878, 3.091, 11.606], [5.365, 1.05, 10.256], [2.551, 9.57, 13.501], [9.06, 3.06, 6.582], [9.16, 4.525, 7.227], [2.323, 1.757, 8.453], [0.346, 3.826, 11.174], [3.1, 2.528, 11.151], [1.891, 6.516, 10.616], [2.502, 4.258, 5.223], [5.231, 5.897, 5.446], [8.78, 7.825, 9.538], [5.922, 6.172, 11.687], [0.892, 1.212, 8.975], [1.892, 6.64, 9.016], [4.797, 7.243, 11.218], [5.619, 3.129, 12.658], [6.396, 6.218, 6.59], [3.748, 8.523, 13.802], [6.425, 4.864, 7.527], [9.197, 1.808, 7.616], [7.979, 10.011, 14.427], [5.918, 7.503, 7.445], [6.14, 3.351, 6.95], [2.119, 2.193, 6.901], [5.834, 2.175, 8.019], [1.662, 3.028, 11.615], [3.899, 4.96, 5.873], [7.378, 7.762, 13.198], [10.445, 3.09, 5.642], [4.702, 3.563, 6.201], [8.028, 5.264, 12.957], [5.104, 10.274, 18.16], [0.845, 5.331, 10.895], [1.469, 9.172, 18.258], [3.459, 6.36, 10.976], [8.949, 4.134, 13.67], [4.253, 3.398, 11.852], [8.799, 0.903, 9.987], [7.493, 2.953, 6.067], [1.369, 7.786, 11.471], [8.235, 6.993, 10.828], [9.995, 8.76, 10.026], [1.786, 4.45, 15.229], [9.209, 6.753, 8.433], [0.376, 6.528, 6.615], [5.028, 0.92, 8.684], [9.664, 8.807, 12.686], [9.854, 1.72, 9.098], [5.696, 10.062, 8.184], [9.309, 6.097, 6.985], [1.32, 4.409, 7.596], [5.766, 4.308, 15.528], [6.89, 10.09, 23.82], [1.857, 4.151, 18.083], [1.637, 2.355, 25.585], [5.141, 3.726, 24.11], [5.1, 2.915, 18.479], [1.65, 0.97, 21.655], [3.392, 6.31, 25.213], [9.149, 7.639, 17.033], [1.64, 3.725, 24.112], [8.541, 9.957, 20.314], [8.64, 8.976, 24.112], [8.57, 0.934, 21.763], [5.143, 5.164, 25.636], [6.894, 2.115, 21.578], [-0.04, 7.345, 21.476], [6.889, 7.564, 23.628], [-0.108, 6.311, 25.213], [-0.113, 7.563, 23.628], [8.64, 7.606, 25.586], [8.542, 10.201, 18.309], [1.814, 10.149, 19.975], [5.142, 10.414, 25.635], [1.704, 4.732, 20.237], [5.106, 3.485, 21.906], [8.621, 6.154, 21.207], [8.555, 2.425, 18.145], [1.637, 7.604, 25.588], [6.814, 5.484, 15.859], [1.639, 8.975, 24.114], [6.892, 6.311, 25.212], [3.385, 7.563, 23.629], [0.28, 2.57, 16.416], [-0.11, 1.062, 25.21], [-0.11, 10.089, 23.822], [-0.119, 2.084, 21.521], [6.709, 5.86, 19.165], [1.514, 8.729, 21.75], [-0.092, 3.542, 20.05], [-0.114, 2.313, 23.626], [6.811, 8.728, 20.067], [3.867, 7.277, 17.228], [0.11, 4.577, 16.685], [6.918, 7.361, 21.532], [8.64, 10.414, 25.636], [3.384, 2.313, 23.626], [5.116, 4.63, 20.128], [-0.108, 4.84, 23.823], [1.641, 10.413, 25.636], [1.64, 3.474, 21.972], [5.138, 2.356, 25.581], [1.655, 6.164, 21.777], [3.432, 7.296, 21.46], [1.643, 5.163, 25.637], [3.391, 1.062, 25.211], [8.638, 2.356, 25.582], [3.391, 4.839, 23.822], [5.138, 7.606, 25.584], [8.641, 3.727, 24.11], [3.448, 5.874, 19.954], [6.891, 1.062, 25.209], [3.39, 10.089, 23.822], [8.668, 3.462, 21.95], [5.327, 6.132, 21.532], [5.14, 8.977, 24.111], [3.393, 2.029, 21.594], [6.886, 2.315, 23.625], [6.782, 0.857, 19.869], [8.646, 4.553, 19.973], [8.642, 5.164, 25.636], [8.645, 8.648, 22.009], [6.891, 4.842, 23.82], [-0.23, 0.618, 19.98], [5.166, 0.904, 21.808], [1.877, 2.46, 15.21], [0.418, 6.231, 19.608], [9.922, 8.469, 19.857], [3.317, 3.387, 20.063], [4.849, 8.889, 16.82], [7.512, 6.404, 17.411], [5.669, 1.603, 13.316], [6.946, 3.531, 20.109], [4.337, 4.619, 16.193], [6.665, 1.749, 17.995], [6.893, 0.46, 16.43], [3.049, 2.751, 9.529], [10.128, 1.14, 17.84], [6.742, 8.191, 16.793], [8.362, 9.46, 16.457], [1.542, 1.293, 18.523], [6.35, 2.863, 16.061], [1.104, 6.42, 16.734], [3.343, 1.813, 16.295], [9.542, 4.739, 15.045], [7.164, 1.251, 10.974], [4.706, 9.262, 14.911], [3.491, 8.772, 20.097], [1.386, 1.383, 13.723], [9.066, 5.167, 17.975], [8.334, 2.66, 13.992], [7.031, 1.428, 14.718], [2.959, 6.023, 15.959], [5.655, 4.162, 13.905], [5.163, 8.648, 22.005], [5.136, 9.994, 20.243], [3.116, 2.488, 18.165], [0.33, 7.638, 18.16], [3.523, 0.82, 19.881], [7.391, 10.093, 11.936]]}, "run_times": ["melt and quench of 2 cells with the learned potential PET-MAD, 64 runs (180 atoms): 2,368 to 6,278 s each on 4 vCPUs (AMD EPYC, Intel Xeon).", "r²SCAN relaxation, 126 runs (180 atoms): 95 to 953 s each on 16 vCPUs (AMD EPYC, Intel Xeon).", "HSE06 single point, 4 runs (180 atoms): 495 to 912 s each on 16 vCPUs (AMD EPYC, Intel Xeon)."]}